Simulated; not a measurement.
{"formula": "Zr2V2C3", "space_group": "C2/m", "property": "surface energy and work function", "of": {"face": "(0 0 1)", "termination": "V, with C at 0.37 Å beneath it as cut"}, "method": {"name": "r²SCAN on a slab", "program": "dft", "known_error": "In our r²SCAN tests, work functions were 0.2 eV too low on average and up to 0.7 (37 faces of 16 crystals), and five elements' mean surface energies within 21% of measurement; compounds' are untested."}, "notes": ["The surface stress is rough: in our test on one face of a metal, it went from 0.8 to 1.9 N/m with the mesh and the thickness.", "The cut breaks 23.1 Zr–V (3.24 Å), 11.6 V–C (2.03 Å), 11.6 V–V (2.77 Å) and 5.8 Zr–Zr (3.63 Å) bonds per nm², for the two new faces together.", "The slab is bare and stoichiometric. A learned potential (PET-OMat) chose its cut and starting positions, from which r²SCAN relaxed it. A reconstruction may have been missed, and no other thickness was tried."], "values": {"surface_energy_J_per_m2": 2.38, "work_function_eV": 3.95, "tensile_surface_stress_averaged_over_directions_N_per_m": 2.0, "outer_atoms_move_out_from_slab_middle_A": {"V": -0.09}}, "structure": {"cell": {"a": 10.905, "b": 3.175, "c": 5.309, "beta": 108.89}, "sites": [["Zr", "4i", 0.3882, 0, 0.162], ["V", "4i", 0.1519, 0, 0.3388], ["C", "2a", 0, 0, 0], ["C", "4i", 0.2476, 0, 0.7356]], "relaxed_in": "r²SCAN", "starting_structure": "a calculated one, made by putting other elements into a structure from the Materials Project or the Crystallography Open Database and relaxing it with the learned potential PET-OMat", "slab": {"atoms": 21, "thickness_A": 15.1, "surface_cell": {"a": 3.18, "b": 5.68, "gamma": 73.8}}}, "ground_state": {"method": "r²SCAN", "program": "dft", "energy_above_hull_meV_per_atom": 4, "magnetic_order": "none"}, "run_times": {"this_property": ["The learned potential PET-OMat, first guess at the structure, which DFT may not use (7 atoms): 13 s on 4 vCPUs (AMD EPYC).", "The learned potential PET-OMat, screening and relaxations of candidate slabs, 3 runs (at most 112 atoms): from 32 s (1 face) to 3.5 min (15 faces) on 16 vCPUs, summing to 4.8 min.", "r²SCAN relaxation in a fixed cell, 4 runs (cell with vacuum): from 27 s (21 atoms, 84 k-points, 5 steps) to 47 s (42 atoms, 42 k-points, 5 steps) on 16 vCPUs (AMD EPYC), summing to 2.5 min.", "r²SCAN single point, 3 runs: from 42 s (7 atoms, 2,340 k-points) to 4.8 min (35 atoms, 81 k-points, cell with vacuum) on 4 vCPUs, summing to 6.3 min.", "r²SCAN single point, 5 runs: from 28 s (21 atoms, 198 k-points, cell with vacuum) to 71 s (42 atoms, 99 k-points, cell with vacuum) on 16 vCPUs (AMD EPYC), summing to 3.3 min.", "Together these used 3.3 vCPU-hours.", "These runs were for 4 cuts of its faces together."]}}